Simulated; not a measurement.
{"formula": "Pd3S2", "space_group": "C2/c", "property": "orbital make-up of the electronic states", "method": {"name": "r²SCAN, with Löwdin's projections of the states", "program": "our DFT code", "known_error": "In our tests on 61 crystals, our DFT code and VASP agreed within 0.05 eV on a centre and 1 point on a share nine times in ten, but another choice of orbitals often changes a share by 10 to 60% of itself, and typically moves a centre by 0.1 eV, or by 0.3 for an early metal's d and 0.7 for a metal's p."}, "notes": ["Our DFT code projects the states on free atoms' orbitals, made orthogonal by Löwdin's method, and our own script averages over energy, so counts and shares are approximate.", "A shell's centre is the mean energy of the middle 80% of its filled states, over all its element's atoms, and its marks are the means around their 10% and 90% points. Its count includes its share of the bonds, so a formally empty shell has one too.", "Energies are from the Fermi level, and states are counted down to −12 eV, or −17 for S 3p. A shell may have gaps between its marks, so its centre is a mean and needn't be a level. Weight in a distant band can pull a mark far out, and the centre too.", "Densities of states are of both spins, and are converged to about 5%, except beside narrow peaks and in dips. Those at the Fermi level are averaged over about 0.1 eV, so beside a steep edge they take in its tail.", "The rest of the states lies in shells that aren't named, such as most elements' outer s, or in no orbital, as between the atoms. Most metals' empty p shells aren't projected on, so their neighbours' counts and shares take in part of that weight."], "structure": {"cell": {"a": 11.451, "b": 5.754, "c": 5.698, "beta": 117.17}, "sites": [["Pd", "4e", 0, 0.109, 0.25], ["Pd", "8f", 0.1321, 0.4646, 0.7724], ["S", "8f", 0.1477, 0.1835, 0.0834]], "relaxed_in": "r²SCAN", "starting_structure": "a calculated one from the Alexandria database"}, "values": {"filled_shells": {"Pd 4d": {"electrons_per_atom": 9.1, "centre_eV": -2.82, "lower_mark_eV": -5.5, "upper_mark_eV": -1.1}, "S 3p": {"electrons_per_atom": 4.4, "centre_eV": -4.64, "lower_mark_eV": -6.8, "upper_mark_eV": -0.8}}, "states_at_the_fermi_level_per_eV_per_atom": 0.45, "mean_states_per_eV_per_atom_in_ranges_from_the_fermi_level": {"−1.5 to 0 eV": 0.83, "−0.3 to 0 eV": 0.67, "0 to 0.3 eV": 0.36, "0 to 1.5 eV": 0.43}, "shares_at_the_fermi_level_percent": {"Pd 4d": 55, "S 3p": 35, "the rest": 10}, "states_at_the_fermi_level_per_eV_per_atom_of_its_element": {"Pd 4d": 0.41, "S 3p": 0.39}}, "ground_state": {"method": "r²SCAN", "program": "our DFT code", "energy_above_hull_meV_per_atom": 114, "magnetic_order": "none"}, "notes_on_the_results": {"notes": ["Within 1.5 eV of the Fermi level the density of states, per eV and atom and averaged over about 0.1 eV, is highest (1.35) at the lower end of that range. Within 1.5 eV of the Fermi level it is lowest (0.34) at +0.15 eV."]}, "run_times": {"this_property": ["Our DFT code, r²SCAN single point with density of states (10 atoms, 7×7×7 k-mesh, 13×13×13 k-mesh for the density of states): 34 s on 16 vCPUs (AMD EPYC)."]}}